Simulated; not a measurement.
{"film": "amorphous InGaZnO₄ of low density (4.75 g/cm³)", "defect": "one H in an oxygen vacancy", "method": "Plane-wave PAW DFT in VASP 6.6.1, with the potentials In_d, Ga_d_GW, Zn, O and H, at 450 eV, in a periodic amorphous cell of about 72 metal atoms, made self-consistent at the one k-point (¼, ¼, ¼). Each run begins with a rough one in PBEsol, which in a charged cell gives a BRMIX warning, as it starts from neutral atoms. Every run is a single point at a structure that r²SCAN relaxed in our DFT code, in a cell that a learned potential had quenched. A defect's structure is a minimum from a search about one site. It needn't be the lowest there, nor its charge the stable one. The cell has one defect for about 100 O, and a uniform background cancels any charge. Its O are matched to the perfect film's by the least movement, which also names any vacant site, and a distance from the defect is from the nearest of that site and its H. r²SCAN and LAK are meta-GGAs, and HSE06 is a screened hybrid. A quadrupole coupling, as NMR sees it, is C_Q = eQV_zz/h, where V_zz is the largest principal value in size of the electric field gradient at the nucleus, with the atoms at rest and no spin. η is that tensor's asymmetry, from 0 to 1, and near 1 the sign of C_Q means little. Q is 2.85783 for ²H, −25.58 for ¹⁷O, 772 for ¹¹⁵In, 107 for ⁷¹Ga and 122 for ⁶⁷Zn, in mb (Pyykkö, Mol. Phys. 116, 1328, 2018), the last good to 8%. The cores are frozen, so their polarisation is left out. The atoms described are any H, any hydroxyl's O, the nearest metal to any H on metal and, where electrons are trapped, the nearby metal or pair of metals whose spheres gain most s electrons in r²SCAN. Beside an H, those must also match the metals that hold the electrons in our DFT code. If that leaves no O or no metal, the most changed one is added, which is that within 4 Å whose 1s level the defect moves most, up or down. In, Ga and Zn count as bonded to O within 2.65, 2.35 and 2.5 Å, and to H within 2.45, 2.2 and 2.25, and H to O within 1.3.", "film's_making": "The film is modelled by 8 cubic, periodic and stoichiometric cells of 168 atoms, with no surface and no hydrogen of their own. A learned potential cooled each from a melt, at 10 K/ps from 1,900 to 700 K, in a swollen box that it then released, which left it less dense, with wider voids. r²SCAN relaxed the cells to zero pressure, though a cube keeps a shear stress of about 1 GPa, and aged them: it put a vacancy (neutral, and +2) or a proton at each O, or a hydride beside each metal atom, relaxed, undid that and relaxed again, and kept any form that was over 0.04 eV lower with no O–O or metal–metal bond. A wider search can still find lower ones. A sputtered or ALD film isn't made so, and its structure may differ.", "known_errors": "Against PySCF's r²SCAN with all electrons in 11 small molecules, the gradients at In, Ga and Zn were on average 10 to 12% too small with the usual potentials, and 2 to 4% with semicore ones, which free the next s and p shells. With either they were about 4% too small at O, and 3% too large at H. In four cells of amorphous InGaZnO₄, semicore potentials raised In's by 10%, Ga's by 9% and Zn's by 4%. No value here is corrected for that. In five defects' cells with the usual potentials, a cutoff of 600 eV or four k-points moved an element's in r²SCAN by under 1% on average. No larger cell was tried, and no second code has repeated a film.", "lab_check": "Against seven measured couplings of Zn, Ga and O in crystalline oxides and hydroxides, r²SCAN's median miss was 20%, which misses our bar of 15%, LAK's 20% and HSE06's 18%. r²SCAN's were 20 to 26% too small at three Ga, 43% at the one Zn, and up to 17% too large at three O. With semicore potentials, which we tried afterwards, its median miss was 18%. We found none at In or H, or in a film.", "series": "Quadrupole couplings: single H atoms in oxygen vacancies in amorphous InGaZnO₄ of low density (4.75 g/cm³)", "cell": {"name": "cell 8, site 141", "atoms_with_no_defect": "In24 Ga24 Zn24 O96", "side_Å": 13.98, "film's_density_g/cm³": 4.75}, "charge": "+1", "hydrogen_is": "H on metal", "metals_about_the_vacant_site_in_the_perfect_film": "In2Ga", "atoms_within_4_Å_of_the_defect_or_described_below,_by_their_numbers_in_this_cell,_xyz_in_Å": "the vacant site: 0.29 -0.23 0.09; H 167: 0.00 0.00 0.00; Ga 35: -1.01 0.45 1.20; In 0: -0.42 -0.36 -2.08; In 3: 2.59 -1.40 0.98; O 111: -1.40 -1.12 2.14; O 159: 1.53 -0.24 -2.42; O 164: -2.49 1.20 0.46; O 81: -0.40 1.82 2.26; O 107: 1.76 -0.32 2.62; O 140: -1.15 1.67 -2.31; O 138: 3.34 0.16 -0.22; O 163: -2.43 -0.61 -1.86; O 79: 1.23 -2.84 1.67; Zn 67: 1.47 1.61 2.49; Ga 44: -2.71 1.22 -1.39; O 105: 0.09 -2.42 -2.38; In 2: 0.26 -1.79 3.18; O 127: 2.70 -2.59 -0.77; Ga 40: 1.97 -2.10 -2.38; In 22: 2.93 1.23 -2.19; O 161: 2.57 2.64 1.35; Zn 63: -2.40 -2.69 1.69", "nuclei": [{"nucleus": "²H of atom 167", "is": "an H on metal", "neighbours_(and_how_many_O_each_metal_has)": "Ga at 1.63 Å (3 O), In at 2.15 Å (4 O); nearest O at 2.79 and 2.80 Å", "C_Q_MHz": {"r²SCAN": 0.065, "LAK": 0.068, "HSE06": 0.067}, "η": {"r²SCAN": 0.24, "LAK": 0.25, "HSE06": 0.24}}, {"nucleus": "¹⁷O of atom 159", "is": "the most changed O within 4 Å", "neighbours_(and_how_many_O_each_metal_has)": "Ga at 1.91 Å (4 O), In at 1.99 Å (4 O), In at 2.04 Å (5 O)", "from_the_defect_Å": 2.8, "in_the_perfect_film": "Ga at 1.89 Å (4 O), In at 2.03 Å (5 O), In at 2.04 Å (5 O)", "moved_from_there_Å": 0.26, "in_the_perfect_film_in_r²SCAN": {"C_Q_MHz": 4.61, "η": 0.27}, "C_Q_MHz": {"r²SCAN": 5.29, "LAK": 4.81, "HSE06": 5.49}, "η": {"r²SCAN": 0.35, "LAK": 0.32, "HSE06": 0.38}}, {"nucleus": "⁷¹Ga of atom 35", "is": "the nearest metal to an H on metal", "neighbours": "O at 1.81, 1.84 and 1.87 Å; H at 1.63 Å; nearest metal Zn at 3.03 Å", "from_the_defect_Å": 1.63, "in_the_perfect_film": "O at 1.83, 1.83, 1.85 and 1.88 Å; nearest metal Zn at 2.99 Å", "moved_from_there_Å": 0.12, "in_the_perfect_film_in_r²SCAN": {"C_Q_MHz": -11.3, "η": 0.14}, "C_Q_MHz": {"r²SCAN": -8.2, "LAK": -8.1, "HSE06": -8.3}, "η": {"r²SCAN": 0.92, "LAK": 0.95, "HSE06": 0.98}}], "other_atoms_within_4_Å": {"columns": "the atom (and its neighbours), its distance from the defect in Å, C_Q in MHz in the perfect film in r²SCAN, the same here in r²SCAN, LAK and HSE06, and η here in r²SCAN", "rows": ["In 0 (4 O and 1 H, was 5 O) 2.15 -270 494 489 525 0.84", "In 3 (5 O, was 6 O) 2.72 287 311 307 327 0.39", "O 111 (InGaZn) 2.79 5.37 5.60 5.19 5.79 0.37", "O 164 (InGa2) 2.80 5.75 5.52 5.07 5.74 0.52", "O 81 (Ga2Zn) 2.93 5.44 5.49 -5.05 5.70 0.95", "O 107 (In3Zn) 2.93 2.52 2.24 2.06 2.36 0.73", "O 140 (InGaZn) 3.08 5.86 5.88 5.40 6.05 0.65", "O 138 (In2GaZn) 3.09 -1.52 -2.13 -1.90 -2.33 0.34", "O 163 (In2Ga) 3.12 5.48 5.41 4.86 5.68 0.47", "O 79 (In3) 3.19 4.48 4.22 3.71 4.58 0.61", "Zn 67 (4 O) 3.25 14.2 14.4 14.4 14.5 0.57", "Ga 44 (4 O) 3.28 -19.4 -20.4 -20.5 -21.6 0.95", "O 105 (InGa2) 3.30 5.28 5.10 4.62 5.33 0.49", "In 2 (5 O) 3.46 -110 -127 -123 -135 0.69", "O 127 (In2Ga) 3.48 5.11 4.73 4.45 4.95 0.69", "Ga 40 (4 O) 3.53 19.5 21.3 21.4 21.8 0.70", "In 22 (5 O) 3.78 190 192 191 203 0.85", "O 161 (GaZn2) 3.88 3.64 3.74 3.43 3.87 0.28", "Zn 63 (4 O) 3.98 33.0 30.4 30.8 31.0 0.44"]}, "run_times": ["r²SCAN ground state, with core levels and field gradients, in VASP, 2 runs (168 atoms): 868 to 1,077 s each on 16 vCPUs (AMD EPYC).", "LAK ground state, with core levels and field gradients, in VASP (168 atoms): 1,071 s on 16 vCPUs (AMD EPYC).", "HSE06 ground state, with core levels and field gradients, in VASP (168 atoms): 3,323 s on 16 vCPUs (Intel Xeon)."]}